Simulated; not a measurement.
{"formula": "ZnTiF6", "space_group": "R-3", "property": "spin–orbit splittings at the band edges", "method": {"name": "r²SCAN with spin–orbit coupling", "program": "our DFT code", "known_error": "In our tests on 11 semiconductors with no atom heavier than tellurium, r²SCAN's split-off energies were typically 5% under the measured ones (in Carrier and Wei, arXiv:cond-mat/0403409), while its gaps are usually too narrow, and its spin splittings have had only one test against measurement (Sakano et al., arXiv:1205.3005)."}, "notes": ["The bands, and so the gap, were made self-consistent with spin–orbit coupling, with no atom moved.", "The crystal has an inversion, which with time reversal keeps every level twofold, so no band's spins are split.", "Coordinates of k are in the reciprocal axes of the conventional cell.", "The remaining notes are on the crystal's structure and ground state.", "The gap of a halide in r²SCAN is typically 25 to 35% too narrow, by our tests."], "values": {"r²SCAN_gap_without_the_coupling_eV": 4.63, "r²SCAN_gap_with_the_coupling_eV": 4.62, "valence_top_at": "zone-boundary point k = (0.5, 0, 0.5)", "conduction_bottom_at": "zone-boundary point k = (0, 0.5, 1)", "valence_spin_splitting_meV": 0, "valence_spin_splitting_coefficient_α_eV_Å": 0, "conduction_spin_splitting_meV": 0, "conduction_spin_splitting_coefficient_α_eV_Å": 0}, "structure": {"cell": {"a": 5.147, "c": 13.513}, "sites": [["Zn", "3a", 0, 0, 0], ["Ti", "3b", 0, 0, 0.5], ["F", "18f", 0.0135, 0.4004, 0.2468]], "relaxed_in": "r²SCAN", "starting_structure": "a calculated one from the Materials Project"}, "ground_state": {"method": "r²SCAN", "program": "our DFT code", "energy_above_hull_meV_per_atom": 0, "magnetic_order": "none"}, "notes_on_the_results": {"notes": ["Without the coupling, the conduction edge at the zone-boundary point k = (0, 0.5, 1) has three levels within 206 meV. With it, the second pair of levels there lies 109 meV higher than the first, and the third 211 meV higher. The closest fit to one threefold level has a split-off energy of 37 meV. That doesn't count as a value, since unrelated levels can fit so small an energy by chance.", "Without the coupling, the valence edge isn't a threefold level that lies clear of the other bands, so it gets no split-off energy.", "The remaining notes are on the crystal's structure and ground state.", "An estimate puts this formula's other structure higher. It rests on a stored DFT result in ABINIT's r²SCAN, shifted by a fit to the scale of our DFT code's r²SCAN. Only the shift depends on a structure that a learned potential relaxed."]}, "run_times": {"this_property": ["Our DFT code, r²SCAN+SOC single point with band energies (8 atoms, 98 k-points, with a search for the band edges over many further k-points): 10 s on 16 vCPUs (AMD EPYC)."]}}